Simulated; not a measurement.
{"formula": "La2NpO6", "space_group": "C2/m", "property": "relaxed structure and formation energy", "method": {"name": "r²SCAN", "program": "dft", "known_error": "On compounds of Pa to Cm in our tests, with or without rVV10, it missed over 50 measured formation enthalpies by 0.07 to 0.08 eV per atom and 147 volumes by 2.2% on average."}, "notes": ["A learned potential took the relaxation's first steps, and DFT finished it. No distortion of lower symmetry was looked for, except any that an order of spins or orbitals brings, so the crystal may be unstable against one.", "The values with spin–orbit coupling rest on a further run, with no atom moved and the spins started along c. All the others leave it out. With Pa to Cm we haven't tested the coupling's effect on the formation energy against measurement, and it can differ much between functionals and between programs.", "The hull is built from a list of measured and predicted phases of these elements, in the same method. Most of those were relaxed by a learned potential and then loosely by DFT, which in a few left the potential's cell as it was.", "In our tests the cohesive energies of Th to Cm missed by up to 1 eV per atom.", "A label such as O1 counts that element's sites, in the structure's order.", "The formation energy is relative to double hcp La, α-Np and O₂ molecules.", "A partly filled 5f shell has several states in r²SCAN, and a calculation can end in one that is up to 0.1 eV per atom above the lowest, with another gap and another ranking of the magnetic orders. An order of the 5f electrons can distort a crystal far more here than it really does: in our tests it strained a cubic one by 3.5%.", "The moments on neptunium are the spins alone, without the orbital moment, which opposes the spin and is usually as large or larger. The real moments on neptunium, and their order, may be quite different, or they may vanish.", "Neptunium has no stable isotope, so this crystal is radioactive.", "With spin–orbit coupling a gap in r²SCAN is usually too narrow, so it needn't be nearer the real one than the gap without.", "r²SCAN can choose the wrong magnetic order, or give one to a crystal that really has none."], "caution": "Some of these results are doubtful; see the notes after them.", "values": {"formation_energy_eV_per_atom": -3.506, "energy_above_hull_meV_per_atom": 26, "cohesive_energy_eV_per_atom": 6.76, "band_gap_eV": 0.55, "gap_is_direct": false, "least_direct_gap_eV": 0.68, "density_g_per_cm3": 7.82, "volume_Å3_per_atom": 14.41, "magnetic_order": "ferromagnetic", "kind_of_order_is_decided_in_this_method": false, "net_moment_μB_per_formula_unit": 1.0, "formation_energy_with_spin_orbit_eV_per_atom": -3.531, "band_gap_with_spin_orbit_eV": 0.43, "dimensions_of_bonding": 3, "is_polar": false, "nearest_neighbours_Å": {"Np–O": 1.93, "La–O": 2.35}, "neighbours": {"La": "8 O at 2.35 to 2.68 Å [LaO₈ cube]", "Np": "8 O (2 at 1.93, 2 at 2.21 and 4 at 2.42 Å, the nearest two 180° apart)", "O1": "1 Np at 1.93 Å and 3 La (1 at 2.57 and 2 at 2.64 Å)", "O2": "3 Np (1 at 2.21 and 2 at 2.42 Å) and 1 La at 2.68 Å", "O3": "4 La (1 at 2.35, 2 at 2.41 and 1 at 2.46 Å)"}, "shortest_distances_of_other_pairs_Å": {"La–La": 3.83, "La–Np": 3.84, "Np–Np": 3.91}, "lowest_mixture_of_other_formulas": [{"formula": "La2Np2O9", "space_group": "P-1", "share_of_atoms": 0.578, "formation_energy_eV_per_atom": -3.366, "structure_is_by_analogy": true}, {"formula": "La6NpO12", "space_group": "R-3", "share_of_atoms": 0.422, "formation_energy_eV_per_atom": -3.68, "structure_is_by_analogy": true}], "energy_above_that_mixture_meV_per_atom": -8}, "structure": {"cell": {"a": 6.657, "b": 4.109, "c": 9.482, "beta": 90.72}, "sites": [["La", "4i", 0.3298, 0, 0.3356], ["Np", "2a", 0, 0, 0], ["O", "4i", 0.0097, 0, 0.7967], ["O", "4i", 0.3248, 0, 0.0527], ["O", "4i", 0.3296, 0, 0.5949]], "relaxed_in": "r²SCAN", "before_relaxation": {"source": "a calculated one, made by putting other elements into a structure from the Materials Project or the Crystallography Open Database and relaxing it with the learned potential PET-OMat", "space_group": "P-3m1", "cell": {"a": 3.976, "c": 9.541}, "sites": [["La", "2d", "1/3", "2/3", 0.336], ["Np", "1a", 0, 0, 0], ["O", "2c", 0, 0, 0.2048], ["O", "2d", "1/3", "2/3", 0.0526], ["O", "2d", "1/3", "2/3", 0.5946]]}}, "notes_on_the_results": {"notes": ["The crystal's relaxation began in space group P-3m1 with 9 atoms in the primitive cell, and didn't keep that symmetry.", "Through its 8 O, La shares edges with 9 La and 3 Np. Through its 8 O, Np shares edges with 6 La and 6 Np.", "The crystal lies 26 meV per atom above another structure of this formula, one built by analogy with a form of La₂MoO₆, in space group Cc. That structure has a formation energy of −3.532 eV per atom and 15.5 Å³ per atom, and is listed with 36 atoms in its primitive cell. On its own mesh of k-points, that structure's gap is 1.7 eV in r²SCAN (a full calculation may find another magnetic order, and a gap that differs by about 1 eV).", "The magnetic order is undecided, since the lowest states are too close to rank with confidence.", "The starting structure's symmetry leaves electrons in a partly filled degenerate level, so strains that split it were tried too, and led to this state.", "Spin–orbit coupling, which the search of orders leaves out, splits an f shell's levels by itself, so the real crystal may gain nothing by distorting.", "The band gap is indirect, from a point near k = (0.39, 0, −0.25) to a point near k = (0.81, 0.02, 0.46). Both edges of the gap belong to the majority spin. The least direct gap within one spin lies at a point near k = (0.57, 0, 0.06). r²SCAN puts the filled 5f levels of neptunium too high and the empty ones too low, so the real gap may be much wider than r²SCAN's, as it was by 1.5 to 2 eV in our tests of three dioxides. Here k is in the reciprocal axes of the conventional cell.", "Spin–orbit coupling changes the gap by at most a third, and on average narrows the direct gaps by under a third of the least one, so the bands are taken not to be inverted by it."]}, "run_times": {"relaxation_and_ground_state": ["r²SCAN single point, 14 runs (9 atoms): from 5 s (243 k-points, light settings) to 1.9 min (882 k-points, spin-polarised) on 4 vCPUs, summing to 5.8 min.", "r²SCAN single point, 28 runs (spin-polarised): from 12 s (18 atoms, 72 k-points, light settings) to 6.3 min (36 atoms, 100 k-points, light settings) on 16 vCPUs, summing to 39 min.", "r²SCAN relaxation, 2 runs (9 atoms, spin-polarised): 2.0 min (400 k-points, 8 steps) and 2.9 min (144 k-points, 12 steps) on 4 vCPUs (Intel Xeon 6975P-C).", "r²SCAN relaxation, 2 runs (spin-polarised, 9 steps): 99 s (18 atoms, 80 k-points) and 2.7 min (36 atoms, 36 k-points) on 16 vCPUs.", "r²SCAN single point with band energies (9 atoms, 288 k-points, bands at 256 k-points, spin-polarised): 37 s on 16 vCPUs (Intel Xeon).", "r²SCAN single point with band energies, 2 runs (9 atoms, spin-polarised): 29 s (96 k-points, bands at 22 k-points) and 52 s (288 k-points, bands at 35 k-points) on 4 vCPUs (Intel Xeon 6975P-C).", "r²SCAN single point with band energies (9 atoms, 288 k-points, bands at 15 k-points, spin-polarised): 6 s on one H100 GPU.", "r²SCAN+SOC single point with band energies (9 atoms, 96 k-points, bands at 22 k-points): 2.0 min on 4 vCPUs (Intel Xeon 6975P-C).", "r²SCAN+SOC single point with band energies (9 atoms, 96 k-points, with a search for the band edges over many further k-points): 2.2 min on 16 vCPUs (Intel Xeon).", "Together these used 13 vCPU-hours and 6 s of an H100."]}}